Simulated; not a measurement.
{"formula": "Rh3Pt12Zn", "space_group": "P4/mmm", "property": "magnetic ground state among collinear orders", "method": {"name": "r²SCAN", "program": "dft", "known_error": "On metals with no moment on V to Ni or in an f shell in our tests, it told rightly whether a magnet has a net moment or is an antiferromagnet in 4 of 7, gave moments to 7 of 18 that have no magnetic order, and made weak magnets' moments several times too large. Its competing phases and elements may have used any of our builds. Put on one zero, their energies agreed within 0.13 meV per atom in nine of ten, but about one magnetic run in fifty ended in another state."}, "notes": ["The moments are spins alone, and a site's is that within a sphere whose radius is about 0.4 of its atom's shortest bond.", "A label such as Rh1 counts that element's sites, in the structure's order.", "The values with spin–orbit coupling rest on a further run, with no atom moved and the spins started along c. All the others leave it out.", "The polarisation is averaged over about 0.1 eV.", "The magnetic orders were compared without spin–orbit coupling, which is strong on Rh, and can change which is lowest.", "r²SCAN can give a metal moments that are too large, or that the real one lacks, and can choose the wrong order."], "caution": "Some of these results are doubtful; see the notes after them.", "structure": {"cell": {"a": 3.904, "c": 15.653}, "sites": [["Rh", "1a", 0, 0, 0], ["Rh", "2g", 0, 0, 0.2489], ["Pt", "1c", 0.5, 0.5, 0], ["Pt", "1d", 0.5, 0.5, 0.5], ["Pt", "2h", 0.5, 0.5, 0.2514], ["Pt", "4i", 0, 0.5, 0.1252], ["Pt", "4i", 0, 0.5, 0.3763], ["Zn", "1b", 0, 0, 0.5]], "relaxed_in": "r²SCAN", "starting_structure": "a calculated one from the Alexandria database"}, "values": {"magnetic_order": "ferromagnetic", "kind_of_order_is_decided_in_this_method": true, "net_moment_μB_per_formula_unit": 5.35, "magnetisation_T": 0.26, "site_moments_μB": {"Rh1": 0.44, "Rh2": 0.88, "Pt1": 0.4, "Pt2": 0.12, "Pt3": 0.27, "Pt4": 0.36, "Pt5": 0.2}, "spin_polarisation_at_fermi_level_percent": 0, "with_spin_orbit": {"sizes_of_spin_moments_μB": {"Rh": {"from": 0.23, "to": 0.56}, "Pt": {"from": 0.05, "to": 0.19}}, "net_spin_moment_μB_per_formula_unit": 2.94}, "without_it_on_the_same_k_points": {"sizes_of_spin_moments_μB": {"Rh": {"from": 0.32, "to": 0.77}, "Pt": {"from": 0.09, "to": 0.34}}, "net_spin_moment_μB_per_formula_unit": 4.36}, "list_of_orders": [{"order": "parallel spins", "energy_meV_per_magnetic_atom": 0}, {"order": "spins opposed in none of the Rh1–Rh1 pairs at 3.90 Å, none of the Rh2–Rh2 pairs at 3.90 Å and all at 7.86 Å", "energy_meV_per_magnetic_atom": 4.9}, {"order": "spins opposed in all of the Rh1–Rh1 pairs at 3.90 Å, all of the Rh2–Rh2 pairs at 3.90 Å and all at 7.86 Å (0.2 to 0.4 μB on Rh and no moment on Pt)", "energy_meV_per_magnetic_atom": 22}]}, "ground_state": {"method": "r²SCAN", "program": "dft", "energy_above_hull_meV_per_atom": 12}, "notes_on_the_results": {"notes": ["By their coarse meshes of k-points, the list's energies can be several meV off.", "This is the lowest state found from 28 collinear starts. The list's distances and energies, per magnetic atom, are from rougher runs with fewer k-points, on the structure relaxed from parallel spins. With the two compared states relaxed and with the full k-points, the best other state lies 9.2 meV per magnetic atom higher. The list leaves out further states, from +23 up. The atoms that count as magnetic here are 2/3 of the Rh."]}}